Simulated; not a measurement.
{"formula": "La2FeGa3", "space_group": "P6_3/mmc", "property": "altermagnetism and spin splitting", "method": {"name": "r²SCAN", "program": "dft", "known_error": "Its classing of a given order agreed with a second analysis for all 137 antiferromagnets in our tests, so it is as sure as the calculated order and structure."}, "notes": ["The remaining notes are on the crystal's structure and ground state.", "r²SCAN puts the magnetic metals Cr, Fe and Co too low in energy beside many of their compounds, so one that has been made can seem unstable, most of all where that element is among its competing phases.", "A non-collinear magnetic order, of which none was calculated, may be lower.", "r²SCAN can give a metal moments that are too large, or that the real one lacks, and can choose the wrong order."], "caution": "The crystal's structure or ground state is in some doubt; see the notes after the results.", "structure": {"cell": {"a": 5.824, "c": 8.561}, "sites": [["La", "4f", "1/3", "2/3", 0.0572], ["Fe", "2a", 0, 0, 0], ["Ga", "6h", 0.8441, 0.6882, 0.25]], "relaxed_in": "r²SCAN", "starting_structure": "a calculated one from the Alexandria database"}, "values": {"is_altermagnet": false, "largest_spin_moment_within_a_sphere_μB": 2.74, "best_other_order_less_best_altermagnet_meV_per_magnetic_atom": -34}, "ground_state": {"method": "r²SCAN", "program": "dft", "energy_above_hull_meV_per_atom": 172, "magnetic_order": "antiferromagnetic"}, "notes_on_the_results": {"notes": ["In the calculated order, spins are opposed in half of the Fe–Fe pairs at 4.28 Å and in none at 5.82 Å. The real crystal's pattern can be another.", "It isn't an altermagnet, since a translation takes one spin's atoms to the other's, which makes the two spins' bands the same at every k-point. Of the orders that were searched, the best altermagnet lies 34 meV per Fe higher. That compares the best order of each sort on the structure and k-points of the search's rougher runs, and so leaves out what each gains by relaxing.", "The remaining notes are on the crystal's structure and ground state.", "In its magnetic order, a distortion shifts atoms by up to 0.03 Å, which is averaged out in the structure that is given."]}}